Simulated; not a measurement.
{"formula": "Y3Ru2Ga4", "space_group": "C2/m", "property": "relaxed structure and formation energy", "method": {"name": "r²SCAN", "program": "dft", "known_error": "On alloys and other crystals with few anions or none in our tests, it missed measured formation enthalpies by 0.05 eV per atom and volumes by 1.5% on average. Its competing phases and elements may have used any of our builds. Put on one zero, their energies agreed within 0.13 meV per atom in nine of ten, but about one magnetic run in fifty ended in another state."}, "notes": ["A learned potential took the relaxation's first steps, and DFT finished it. No distortion of lower symmetry was looked for, except any that an order of spins or orbitals brings, so the crystal may be unstable against one.", "The hull is built from a list of measured and predicted phases of these elements, in the same method. Most of those were relaxed by a learned potential and then loosely by DFT, which in a few left the potential's cell as it was.", "In our tests the cohesive energies of 22 transition metals missed by 0.4 eV per atom on average, and a compound carries its elements' errors in proportion.", "The states at the Fermi level are averaged over about 0.1 eV.", "A label such as Y1 counts that element's sites, in the structure's order.", "The formation energy is relative to hcp Y (ferromagnetic in r²SCAN, unlike the real metal; the moments lower that metal by about 40 meV per Y atom), hcp Ru and α-Ga.", "Our list of phases has no other structure of this formula, so none was compared."], "values": {"formation_energy_eV_per_atom": -0.655, "energy_above_hull_meV_per_atom": 21, "cohesive_energy_eV_per_atom": 4.69, "band_gap_eV": 0.0, "states_at_fermi_level_per_eV_per_atom": 0.52, "unenhanced_sommerfeld_coefficient_mJ_per_K2_per_mol_of_atoms": 1.23, "density_g_per_cm3": 6.89, "volume_Å3_per_atom": 20.03, "magnetic_order": "none", "dimensions_of_bonding": 3, "is_polar": false, "nearest_neighbours_Å": {"Ru–Ga": 2.44, "Y–Ru": 3.01, "Y–Ga": 3.03}, "neighbours": {"Y1": "8 Ga (4 at 3.08, 2 at 3.18 and 2 at 3.24 Å)", "Y2": "4 Ru (2 at 3.01, 1 at 3.02 and 1 at 3.20 Å), 8 Ga at 3.03 to 3.23 Å and 1 Y at 3.52 Å", "Ru": "4 Ga (2 at 2.44, 1 at 2.49 and 1 at 2.56 Å) and 4 Y (2 at 3.01, 1 at 3.02 and 1 at 3.20 Å)", "Ga1": "3 Ru (2 at 2.44 and 1 at 2.56 Å), 1 Ga at 2.87 Å and 6 Y at 3.13 to 3.24 Å", "Ga2": "1 Ru at 2.49 Å, 2 Ga at 2.65 Å and 6 Y (3 at 3.03, 2 at 3.08 and 1 at 3.18 Å)"}, "shortest_distances_of_other_pairs_Å": {"Ru–Ru": 3.24}, "lowest_mixture_of_other_formulas": [{"formula": "Y2RuGa3", "space_group": "P6_3/mmc", "share_of_atoms": 0.667, "formation_energy_eV_per_atom": -0.711, "structure_is_from": "Alexandria"}, {"formula": "YRuGa", "space_group": "Pnma", "share_of_atoms": 0.333, "formation_energy_eV_per_atom": -0.606, "structure_is_from": "OQMD"}], "energy_above_that_mixture_meV_per_atom": 21}, "structure": {"cell": {"a": 10.498, "b": 4.32, "c": 8.334, "beta": 107.5}, "sites": [["Y", "2a", 0, 0, 0], ["Y", "4i", 0.3698, 0, 0.3086], ["Ru", "4i", 0.3165, 0, 0.6456], ["Ga", "4i", 0.0953, 0, 0.4074], ["Ga", "4i", 0.2811, 0, 0.928]], "relaxed_in": "r²SCAN", "before_relaxation": {"source": "a calculated one from the Alexandria database", "space_group": "C2/m", "cell": {"a": 10.499, "b": 4.365, "c": 8.38, "beta": 107.81}, "sites": [["Y", "2a", 0, 0, 0], ["Y", "4i", 0.3684, 0, 0.3082], ["Ru", "4i", 0.3163, 0, 0.6449], ["Ga", "4i", 0.092, 0, 0.4046], ["Ga", "4i", 0.2821, 0, 0.9281]]}}, "notes_on_the_results": {"notes": ["The relaxed crystal is itself among the listed phases, one from Alexandria.", "No lower state came from starting with parallel or opposed spins."]}, "run_times": {"relaxation_and_ground_state": ["The learned potential PET-MAD, first guess at the structure, which DFT may not use (9 atoms): 13 s on 4 vCPUs (AMD EPYC).", "r²SCAN single point, 4 runs (9 atoms): from 13 s (192 k-points, light settings) to 16 s (240 k-points, light settings) on 4 vCPUs (AMD EPYC), summing to 59 s.", "r²SCAN single point, 9 runs: from 9 s (9 atoms, 192 k-points, spin-polarised, light settings) to 25 s (18 atoms, 120 k-points, spin-polarised, light settings) on 16 vCPUs (AMD EPYC), summing to 2.1 min.", "r²SCAN relaxation (9 atoms, 240 k-points, 7 steps): 12 s on 16 vCPUs (AMD EPYC).", "r²SCAN single point with band energies (9 atoms, 240 k-points, bands at 369 k-points): 13 s on 16 vCPUs (AMD EPYC).", "Together these used 45 vCPU-minutes."]}}